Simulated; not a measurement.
{"formula": "YNiIn", "space_group": "Pnma", "property": "electric field gradients and quadrupole couplings", "method": {"name": "r²SCAN", "program": "our DFT code", "known_error": "In our tests on 74 crystals, 83 quadrupole couplings of various elements lay typically 10% from the measured ones, and within 25% four times in five, though small ones can be far off."}, "notes": ["The gradients are for atoms at rest. Vzz is the tensor's principal value of largest size. A coupling is the size of eQVzz/h, for the isotope's tabulated quadrupole moment Q (Stone, IAEA, INDC(NDS)-0833, 2021).", "Spin–orbit coupling is left out, which can move the gradients at and beside In. In our tests it moved some heavy elements' by next to nothing, and Bi's in Bi₂Se₃ by over half.", "The gradient at Ni is less sure than the known error says. In our repeats of gradients over 0.3 × 10²¹ V/m² that passed our other checks, our DFT code's and VASP's sizes differed by over a quarter at 17 of 48 sites of Ni and 12 of 44 of Ir, against 4% of all others."], "caution": "Some of these results are doubtful; see the notes after them.", "structure": {"cell": {"a": 6.897, "b": 4.386, "c": 7.978}, "sites": [["Y", "4c", 0.0304, 0.25, 0.1797], ["Ni", "4c", 0.2606, 0.25, 0.8821], ["In", "4c", 0.1517, 0.25, 0.5634]], "relaxed_in": "r²SCAN", "starting_structure": "a calculated one from the Alexandria database"}, "values": {"sites": {"Y": {"Vzz_1e21_V_per_m2": 3.75, "asymmetry": 0.15}, "Ni": {"Vzz_1e21_V_per_m2": 4.87, "asymmetry": 0.74, "isotope": "61Ni", "quadrupole_coupling_size_MHz": 19.1, "highest_NQR_line_MHz": 10.4}, "In": {"Vzz_1e21_V_per_m2": 8.98, "asymmetry": 0.79, "Vzz_axis": "at 57° to its shortest bond (to Ni)", "isotope": "115In", "quadrupole_coupling_size_MHz": 168, "highest_NQR_line_MHz": 26.5}}}, "ground_state": {"method": "r²SCAN", "program": "our DFT code", "energy_above_hull_meV_per_atom": 19, "magnetic_order": "none"}, "notes_on_the_results": {"notes": ["By Löwdin's projections, In's p orbital along the axis of Vzz holds 0.79 electrons, and the two across it 0.90 each on average. These counts move charge from anions to cations, so they compare only between sites with like neighbours, and to about 0.03 electron. In our tests an imbalance of under 0.2 electron followed the gradient poorly.", "At Y and Ni, a coarser mesh of k-points may change the gradient by up to a quarter, or by 0.04 × 10²¹ V/m² where it is small.", "The remaining notes are on the crystal's structure and ground state.", "Another structure of this formula, one from the Materials Project in space group P-62m, lies 16 meV per atom below the crystal."]}, "run_times": {"this_property": ["Our DFT code, r²SCAN single point with electric field gradients (12 atoms, 756 k-points): 23 s on 16 vCPUs (Intel Xeon).", "Our DFT code, r²SCAN single point with electric field gradients (12 atoms, 360 k-points): 56 s on 4 vCPUs (Intel Xeon).", "Our DFT code, r²SCAN single point (12 atoms, 360 k-points): 77 s on 4 vCPUs (Intel Xeon).", "Together these used 15 vCPU-minutes."]}}